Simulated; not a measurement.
{"property": "core-level binding energies and their shifts (XPS)", "molecule": "Si(OH)(OtBu)3", "molecule_name": "tris(tert-butoxy)(hydroxy)silane", "structure_from": "One conformer of a single free molecule, which r²SCAN+rVV10 in our DFT code relaxed from the learned potential OrbMol's. Some such vapours are largely dimers, and some of these compounds may never have been made.", "definition": "A binding energy is the energy that takes one electron out of that atom's core shell, with the other electrons relaxed and the nuclei held, as in the main line of an X-ray photoelectron spectrum (XPS). It counts from the vacuum level. A shift is this line less the other, so that a positive one is a higher binding energy. Its initial-state part is the change in the depth of the shell's Kohn–Sham level without a hole, and its final-state part is the rest, which is negative where the hole is better screened. Satellites, multiplets and vibrations are left out.", "method": "Plane-wave PAW DFT in VASP 6.6.1, in r²SCAN, HSE06, RPBE and PBEsol, all on that one structure, with a cutoff of 450 eV, real-space projectors, Gaussian smearing of 0.05 eV and a cube 19 Å wide, with the Coulomb kernel cut off. The PAW files are Si_GW, O, H and C. Each energy is the difference of two self-consistent total energies, with and without the hole (ΔSCF). The hole is spherical and has no spin, and the rest of the core is frozen. The runs have no spin. The electron leaves the molecule. With a hole the bands' fillings are held, with few or no empty bands, so VASP's warnings of too few bands and of their order are expected. The energy is minimised until a step gains under 3 meV, or for at most 40 steps (twice, if those still gain over 30), in PBEsol from the ground state's orbitals, and then in each other functional from the last one's. That aims at the state which grows out of the ground state, though where the hole pulls an empty level down, electrons can drift into it. Charges are Bader's, from critic2, and count the hole's own. They're only a rough guide to a shift, since a hole makes its atom's basin swell, and the border between two atoms of one element moves easily.", "scale": "The calculation gives only differences, so each functional is made to match one measured line of each element, which no shift depends on: Si 2p3/2 at 107.1 eV in SiH4 gas (our estimate from the 107.3 eV that Ozaki et al., 2016 give for Si 2p, which we take for the doublet's centre); O 1s at 539.9 eV in H2O gas (as given by Ozaki et al., 2016); C 1s at 290.84 eV in CH4 gas (as given by Wang and Chong, 2025).", "known_errors": "Our lab check was on free molecules. r²SCAN missed 90 measured shifts between two gases or two atoms of one by 0.14 eV on average, or 7% of their mean size (HSE06 by 0.16 eV, RPBE by 0.21 eV and PBEsol by 0.17 eV), and by 0.8 at most, and had the right sign in 86 of the 86 of 0.2 eV or more. That met our own marks. On the molecules by which we chose the PAW files, r²SCAN's shifts differed on average from those of all-electron PySCF, whose whole core relaxes, by 0.18 eV for Si (7%; 6 molecules; 0.11 eV in the final-state part alone), 0.03 eV for O (2%; 8 molecules; 0.05 eV in the final-state part alone) and 0.05 eV for C (1%; 10 molecules; 0.03 eV in the final-state part alone). A line also depends on its structure: bonds 0.02 Å shorter moved one molecule's Hf 4f by 0.22 eV.", "lines": [{"line": "Si 2p3/2", "atom": "Si1", "which_is": "Si bonded to 4 O", "atoms_like_it_with_itself": 1, "bond_lengths_ang": {"O": [1.62, 1.62, 1.62, 1.64]}, "binding_energy_eV": {"r²SCAN": 107.49, "HSE06": 107.54, "RPBE": 107.28, "PBEsol": 107.34}, "shifts": [{"from": "free SiH4's Si bonded to 4 H", "eV": {"r²SCAN": 0.39, "HSE06": 0.44, "RPBE": 0.18, "PBEsol": 0.24}, "initial-state_part_in_r²SCAN_eV": 0.69, "final-state_part_in_r²SCAN_eV": -0.3}], "in_r²SCAN": {"bader_charge_without_and_with_the_hole_e": [3.2, 3.42]}}, {"line": "O 1s", "atom": "O2", "which_is": "O bonded to H and Si", "atoms_like_it_with_itself": 1, "bond_lengths_ang": {"H": [0.96], "Si": [1.64]}, "binding_energy_eV": {"r²SCAN": 538.1, "HSE06": 538.07, "RPBE": 537.94, "PBEsol": 538.11}, "shifts": [{"from": "free H2O's O bonded to 2 H", "eV": {"r²SCAN": -1.8, "HSE06": -1.83, "RPBE": -1.96, "PBEsol": -1.79}, "initial-state_part_in_r²SCAN_eV": -0.4, "final-state_part_in_r²SCAN_eV": -1.4}], "in_r²SCAN": {"bader_charge_without_and_with_the_hole_e": [-1.47, -0.84]}}, {"line": "C 1s", "atom": "C3", "which_is": "C bonded to 3 H and C", "atoms_like_it_with_itself": 9, "bond_lengths_ang": {"H": [1.09, 1.09, 1.09], "C": [1.52]}, "binding_energy_eV": {"r²SCAN": 290.18, "HSE06": 290.19, "RPBE": 290.13, "PBEsol": 290.2}, "shifts": [{"from": "free CH4's C bonded to 4 H", "eV": {"r²SCAN": -0.67, "HSE06": -0.65, "RPBE": -0.71, "PBEsol": -0.64}, "initial-state_part_in_r²SCAN_eV": 0.11, "final-state_part_in_r²SCAN_eV": -0.78}], "in_r²SCAN": {"bader_charge_without_and_with_the_hole_e": [0.0, -1.14], "range_of_the_like_atoms'_initial-state_shifts_from_this_one_eV": [-0.09, 0.05]}}, {"line": "C 1s", "atom": "C4", "which_is": "C bonded to O and 3 C", "atoms_like_it_with_itself": 3, "bond_lengths_ang": {"O": [1.44], "C": [1.52, 1.52, 1.52]}, "binding_energy_eV": {"r²SCAN": 292.01, "HSE06": 292.1, "RPBE": 291.9, "PBEsol": 292.09}, "shifts": [{"from": "free CH4's C bonded to 4 H", "eV": {"r²SCAN": 1.17, "HSE06": 1.26, "RPBE": 1.06, "PBEsol": 1.25}, "initial-state_part_in_r²SCAN_eV": 2.32, "final-state_part_in_r²SCAN_eV": -1.15}], "in_r²SCAN": {"bader_charge_without_and_with_the_hole_e": [0.54, -0.52]}}, {"line": "O 1s", "atom": "O5", "which_is": "O bonded to C and Si", "atoms_like_it_with_itself": 3, "bond_lengths_ang": {"C": [1.44], "Si": [1.62]}, "binding_energy_eV": {"r²SCAN": 537.13, "HSE06": 537.11, "RPBE": 536.99, "PBEsol": 537.24}, "shifts": [{"from": "free H2O's O bonded to 2 H", "eV": {"r²SCAN": -2.77, "HSE06": -2.79, "RPBE": -2.91, "PBEsol": -2.66}, "initial-state_part_in_r²SCAN_eV": -0.62, "final-state_part_in_r²SCAN_eV": -2.15}], "in_r²SCAN": {"bader_charge_without_and_with_the_hole_e": [-1.4, -0.79]}}], "agreement_of_the_functionals": {"shifts_whose_sign_they_agree_on": 5, "shifts_whose_sign_they_disagree_on": 0, "their_mean_span": "0.19 eV, or 14% of the shifts' mean size"}, "structure": {"about": "In Å. The atoms with lines are numbered.", "atoms": ["Si1 0.00 0.00 0.00", "O2 -0.26 -1.06 -1.23", "C3 -2.95 2.57 -0.35", "C4 2.18 1.70 0.37", "O5 -1.02 1.27 0.01", "H 0.12 -0.80 -2.07", "C -2.41 1.35 0.38", "C -2.49 1.54 1.89", "C -3.15 0.09 -0.05", "H -4.00 2.73 -0.10", "H -2.87 2.43 -1.43", "H -2.39 3.46 -0.07", "H -3.53 1.65 2.20", "H -2.05 0.69 2.40", "H -1.95 2.45 2.18", "H -2.76 -0.79 0.47", "H -4.21 0.18 0.18", "H -3.05 -0.07 -1.13", "C 0.24 -2.07 3.33", "C 0.24 -2.11 1.81", "C 1.65 -2.37 1.28", "C -0.74 -3.15 1.29", "O -0.22 -0.81 1.39", "H 0.92 -1.30 3.69", "H -0.76 -1.84 3.70", "H 0.55 -3.04 3.74", "H 2.34 -1.60 1.62", "H 1.66 -2.39 0.19", "H 2.01 -3.34 1.64", "H -0.44 -4.15 1.62", "H -0.77 -3.14 0.20", "H -1.74 -2.95 1.67", "C 1.78 2.96 -0.38", "C 3.66 1.41 0.21", "C 1.81 1.80 1.85", "O 1.50 0.58 -0.24", "H 2.03 2.86 -1.44", "H 0.71 3.14 -0.29", "H 2.32 3.83 0.02", "H 3.91 1.30 -0.85", "H 4.26 2.23 0.62", "H 3.93 0.49 0.73", "H 2.06 0.88 2.37", "H 0.74 1.99 1.97", "H 2.36 2.62 2.31"]}, "run_times": ["the ground state of a molecule in VASP, in PBEsol and then RPBE and then r²SCAN and then HSE06 (45 atoms): 490 s on 16 vCPUs (Intel Xeon).", "a core hole of a molecule in VASP, in PBEsol and then RPBE and then r²SCAN and then HSE06, 5 runs (45 atoms): 305 to 620 s each on 16 vCPUs (AMD EPYC, Intel Xeon)."]}